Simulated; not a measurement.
{"material": "amorphous Hf₅₉Ge₂₂Ta₁₉ oxide", "nominal_atomic_percent": {"Ge": 7.11, "Hf": 19.06, "O": 67.69, "Ta": 6.14}, "how_its_cells_were_made": "The learned potential PET-MAD-S 1.6 cooled 6 melts of about 99 atoms (starting temperature 3800 to 4300 K) at 84 to 95 K/ps, with its pressure corrected to DFT's, to 45% of their starting temperature, and then to 300 K in a few ps. VASP, in r²SCAN+rVV10 without spin, then relaxed each glass's atoms and volume at 0 K. Springs kept the hot anions from pairing. So fast a quench leaves more disorder than a real glass has, and the composition may really crystallise or unmix.", "cell": "Number 3 of 6. One cell's values scatter about the glass's.", "atoms_in_the_cell": {"Ge": 7, "Hf": 19, "O": 67, "Ta": 6}, "structure": {"method": "A learned potential's quench, last relaxed in r²SCAN+rVV10 by our DFT code.", "cubic_cell_side_angstrom": 10.795, "positions_angstrom": {"Ge": [[0.32, 3.79, 1.28], [8.05, 3.95, 1.04], [2.75, 5.65, 6.73], [5.53, 1.92, 0.83], [4.12, 10.15, 2.32], [7.41, 6.89, 0.29], [10.4, 6.34, 4.69]], "Hf": [[2.32, 2.23, 2.73], [7.36, 0.89, 3.74], [8.83, 0.74, 0.47], [2.49, 3.06, 8.34], [0.64, 0.75, 8.95], [9.84, 9.49, 3.54], [3.69, 10.58, 9.89], [6.65, 9.5, 8.82], [0.81, 6.25, 9.5], [4.57, 2.92, 5.48], [1.49, 8.72, 7.51], [4.92, 10.56, 6.19], [4.37, 7.14, 9.34], [7.27, 4.79, 4.15], [1.68, 0.46, 5.56], [8.91, 0.06, 6.89], [9.89, 2.94, 4.72], [6.33, 8.48, 3.41], [9.47, 3.42, 8.53]], "O": [[10.05, 7.47, 3.44], [6.01, 1.44, 5.2], [2.91, 9.46, 0.8], [1.98, 9.98, 9.05], [5.68, 10.53, 3.27], [5.41, 8.64, 5.44], [1.7, 4.33, 2.29], [7.86, 9.61, 4.25], [4.68, 10.4, 8.15], [5.77, 6.19, 10.69], [7.39, 3.6, 8.28], [3.77, 6.12, 5.11], [10.68, 7.81, 8.54], [9.22, 5.02, 4.57], [7.78, 7.63, 9.54], [1.75, 7.04, 6.46], [9.14, 0.99, 5.12], [6.25, 3.59, 0.09], [0.55, 2.83, 9.05], [6.86, 4.6, 2.24], [4.14, 2.94, 1.37], [0.94, 2.16, 1.3], [4.47, 8.47, 2.64], [0.14, 10.33, 7.27], [5.05, 8.86, 10.09], [1.03, 5.3, 4.66], [6.99, 1.73, 1.78], [0.67, 7.42, 0.33], [1.87, 5.04, 8.26], [4.35, 5.97, 7.53], [4.24, 3.98, 9.48], [9.57, 3.74, 2.17], [10.48, 0.14, 10.53], [4.67, 2.36, 7.49], [3.58, 1.12, 5.31], [7.6, 10.41, 10.29], [2.84, 9.74, 6.31], [2.8, 0.29, 3.01], [9.73, 5.5, 8.54], [5.86, 4.49, 5.53], [6.87, 10.79, 7.16], [4.62, 0.37, 0.96], [2.97, 3.9, 6.43], [0.93, 2.05, 4.24], [8.97, 0.27, 2.42], [3.24, 5.91, 10.76], [6.55, 6.71, 4.36], [2.08, 7.12, 2.91], [9.32, 1.31, 8.33], [5.62, 1.39, 9.87], [0.36, 9.59, 2.05], [5.65, 7.9, 7.83], [9.87, 7.17, 6.13], [2.5, 7.55, 8.92], [1.69, 1.6, 7.18], [7.93, 2.87, 4.09], [2.7, 1.53, 9.68], [8.77, 2.76, 10.66], [8.44, 9.0, 7.62], [0.4, 9.87, 4.81], [9.9, 3.32, 6.59], [0.3, 4.76, 10.7], [3.44, 3.54, 3.89], [7.29, 7.86, 1.71], [7.38, 6.35, 6.86], [4.28, 5.55, 2.39], [8.45, 5.5, 0.3]], "Ta": [[1.58, 8.36, 1.55], [4.57, 4.84, 0.7], [2.75, 5.49, 3.6], [5.65, 6.81, 6.21], [5.76, 3.0, 8.87], [8.95, 7.14, 7.8]]}}, "density": {"method": "The volume that VASP's r²SCAN+rVV10 gave after the learned potential's quench.", "known_error": "It was 4% from the measured density (root mean square) in 45 oxide glasses and dense films.", "g_per_cm3": 7.99}, "thermal_conductivity": {"method": "Calculated by the harmonic theory of Allen and Feldman, in r²SCAN+rVV10 without spin, by our plane-wave PAW DFT code. That relaxed the cell's atoms again at its volume, to 0.003 eV/Å, and found its force constants by perturbation theory, at 500 eV and Γ. They were interpolated to 4×4×4 wavevectors, with the long-ranged forces of the Born charges. A mode's diffusivity sums its couplings to the others by the heat flux, and we gave that sum's delta function a Gaussian's standard deviation of 1.1 meV, which is four spacings of the lower half of the modes. The modes have Bose–Einstein statistics, and the structure is frozen at every temperature. Anharmonicity, the long free paths of sound waves, any electrons' heat and a film's interfaces are left out.", "known_error": "It usually reads low, and it failed its check on films. For about 55 bulk oxide glasses at room temperature, it gave a median 0.8 of the measured value, and 0.65 to 1.1 for eight in ten. About a quarter of those were measured as diffusivities, which we multiplied by our own heat capacities. For 19 oxide and nitride films the median was 0.8 too, but that range was 0.5 to 1.6, and it predicted the changes between one laboratory's films no better than assuming none. In–Zn and In–Ga–Zn oxides read 0.45 to 0.75, and no oxide of Hf or Zr could be checked. Other temperatures are nearly unchecked, and the cold values can be much lower still, as Si₃N₄'s was at 100 K.", "at_300_k_w_per_m_k": 0.784, "along_x_y_and_z_at_300_k_w_per_m_k": [0.793, 0.814, 0.744], "by_temperature_w_per_m_k": {"100 K": 0.406, "150 K": 0.548, "200 K": 0.652, "250 K": 0.728, "300 K": 0.784, "400 K": 0.856, "500 K": 0.898, "600 K": 0.923}}, "dielectric_response": {"method": "Perturbation theory in r²SCAN+rVV10 by our DFT code, on a shifted 2×2×2 mesh, with the ions' part from the harmonic modes at Γ. One soft mode can dominate that part in a cell.", "known_error": "These weren't themselves checked against measurements. In 356 oxide cells both constants were a median 2% above those of a method in VASP, whose static constant erred by about 25% against measured oxides. That one was 1.6 to 1.8 times too high for five of nine films with much La or Zr, and only 0.4 to 0.6 of the four highest measured constants, those of Nb₂O₅, SrTa₂O₆, LaLuO₃ and a bismuth borate.", "electronic_dielectric_constant": 4.12, "static_dielectric_constant": 17.6, "mean_born_charges_e": {"Ge": 3.87, "Hf": 5.03, "O": -2.36, "Ta": 5.9}}, "run_times": ["r²SCAN+rVV10 relaxation, perturbation theory with a field and Allen–Feldman sums in our DFT code (99 atoms): 768 s on 16 vCPUs (AMD EPYC)."]}